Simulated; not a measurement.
{"formula": "CuZn2SnSe4", "space_group": "I-42m", "property": "Mössbauer parameters", "of": {"nucleus": "119Sn"}, "method": {"name": "r²SCAN+rVV10", "program": "dft", "known_error": "In our tests its isomer shifts missed 27 measured ones by 0.12 mm/s on average, and its splittings were typically a quarter off, and too large for tin(II)."}, "notes": ["The parameters are for atoms at rest. Velocities are for the γ ray of 23.87 keV. The splitting has the sign of eQVzz, for the excited level's tabulated quadrupole moment Q of −132 mb (Stone, IAEA, INDC(NDS)-0833, 2021).", "The isomer shift is against CaSnO₃ or SnO₂, from the density at the nucleus by a straight line that is fitted to the measured shifts of 27 sites. How well it ranks similar crystals hasn't been tested.", "Spin–orbit coupling is left out, which can move the gradients at and beside Sn. In our tests it moved some heavy elements' by next to nothing, and Bi's in Bi₂Se₃ by over half."], "structure": {"cell": {"a": 5.761, "c": 11.641}, "sites": [["Cu", "2a", 0, 0, 0], ["Zn", "4d", 0, 0.5, 0.25], ["Sn", "2b", 0, 0, 0.5], ["Se", "8i", 0.2237, 0.2237, 0.1322]], "relaxed_in": "r²SCAN+rVV10", "starting_structure": "a calculated one from the Alexandria database"}, "values": {"sites": {"Sn": {"isomer_shift_mm_per_s": 3.05, "quadrupole_splitting_mm_per_s": 0.21, "Vzz_1e21_V_per_m2": -2.48, "asymmetry": 0, "Vzz_axis": "along c"}}}, "ground_state": {"method": "r²SCAN+rVV10", "program": "dft", "energy_above_hull_meV_per_atom": 106, "magnetic_order": "none"}, "notes_on_the_results": {"notes": ["By Löwdin's projections, Sn's valence shell holds 1.69 s and 1.86 p electrons, of which the p orbital along the axis of Vzz holds 0.65 electrons, and the two across it 0.60 each on average. These counts move charge from anions to cations, so they compare only between sites with like neighbours, and to about 0.03 electron. In our tests an imbalance of under 0.2 electron followed the gradient poorly. In a few test crystals an s electron was worth about +3.6 mm/s of shift, and a p electron −0.4."]}, "run_times": {"this_property": ["r²SCAN+rVV10 single point with electric field gradients, 2 runs (8 atoms): 13 s (972 k-points) and 35 s (2,025 k-points) on 16 vCPUs.", "r²SCAN+rVV10 single point (8 atoms, 432 k-points): 31 s on 4 vCPUs (AMD EPYC).", "Together these used 15 vCPU-minutes."]}}